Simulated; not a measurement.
{"material": "amorphous Ge₄₃Se₃₃Te₂₄", "family": "infrared chalcogenide glasses", "design": {"base": "Ge", "second": "Se", "second_percent": 33, "third": "Te", "third_percent": 24, "fourth": null, "fourth_percent": 0}, "nominal_atomic_percent": {"Ge": 43.0, "Se": 33.0, "Te": 24.0}, "method": "One cell of this glass, which learned potentials quenched from the melt and DFT then relaxed. One cell's values scatter about the glass's. The melts were cooled under a load, which was chosen to bring six trial glasses near their measured densities. So fast a quench leaves more disorder than a real glass has, and the composition may really crystallise or unmix. VASP then calculated the cells in r²SCAN+rVV10 at one k-point, without spin. A cell counts as relaxed if no force is over 0.15 eV/Å. A learned potential proposes how the ions follow a strain or a field, and directions in which it slides are pinned. That can leave one cell's modulus a fifth too high. The moduli are Voigt's averages, an upper bound. Neighbours are counted within 0.4 Å of the sum of their covalent radii but not across four-membered rings, and their means are over the atoms. The mean bond length averages each kind of bond's median. The formation energy is from the elements' crystals and molecules, whose runs had their own cutoff and k-meshes, with no correction. The electrons' responses are plain r²SCAN's. The spectrum is of independent electrons on a finer mesh, with the empty bands raised by HSE06's shift. Tauc's line is fitted where α is 100,000 to 400,000 per cm. The index is at 1550 nm, from that spectrum alone. The index leaves out the defects' absorption, below the Tauc gap or under 0.25 eV in r²SCAN. A nearly gapless cell's index can be a fifth from the others'.", "check_against_measurements": {"summary": "Against measurements on chalcogenide films and glasses, this method's mean error, and its root-mean-square error in a change, were: density 3% low and 4% (32 cases, and 1 with no value); Young's modulus 14% low and 20% (32 cases); index 7% high and 11% (18 cases); dielectric constant κ 4% high and 24% (8 cases, and 2 with no value); Tauc gap 22% low and 29% (27 cases). Over amorphous materials of all sorts, they were 1% high and 2% for 50 bond lengths, and 1% high and 13% for 53 coordination numbers. Between like materials the Tauc gap did no better than predicting no change. There were too few cases to judge dielectric constant κ. No formation energy or thermal conductivity was compared.", "properties": {"density": {"bar": "met", "least_change_taken_as_resolved": "10%"}, "Young's modulus": {"bar": "missed, with an error in a change of 20%, against a bar of 13% and 44% for predicting no change", "least_change_taken_as_resolved": "22%"}, "refractive index": {"bar": "missed, with an error in a change of 11%, against a bar of 3.5% and 22% for predicting no change", "least_change_taken_as_resolved": "13%"}, "mean bond length": {"bar": "missed, with an error in a change of 2.7% among films, against a bar of 2% and 22% for predicting no change", "least_change_taken_as_resolved": "4%"}, "mean coordination number": {"bar": "missed, with an error in a change of 13% (15% among films), against a bar of 10% and 69% for predicting no change", "least_change_taken_as_resolved": "17%"}}, "failed": {"Tauc gap, between like materials": "an error in a change of 29%, against a bar of 9% and 24% for predicting no change"}}, "atoms_in_the_cell": {"Ge": 43, "Se": 33, "Te": 24}, "density_g_per_cm3": 4.855, "youngs_modulus_gpa": 25.785, "mean_coordination": 2.86, "mean_bond_length_angstrom": 2.51, "formation_energy_ev_per_atom": -0.074, "static_dielectric_constant": 16.443, "refractive_index": 3.657, "tauc_gap_ev": 0.663, "bulk_modulus_gpa": 18.071, "shear_modulus_gpa": 10.215, "electronic_dielectric_constant": 10.803, "hse06_gap_between_levels_at_gamma_ev": 0.8, "failures": [], "structure_from_the_learned_potential": {"cubic_cell_side_angstrom": 14.348, "positions_angstrom": {"Ge": [[10.649, 10.57, 3.759], [8.549, 7.768, 4.092], [12.305, 1.211, 11.088], [11.268, 10.016, 6.222], [7.327, 0.119, 8.845], [9.21, 2.795, 1.279], [11.804, 9.876, 1.641], [4.781, 11.871, 10.604], [8.01, 10.295, 11.412], [7.236, 1.191, 12.944], [0.033, 7.874, 7.398], [3.606, 9.322, 8.179], [9.99, 5.881, 3.073], [4.173, 4.264, 3.826], [1.244, 6.198, 10.609], [4.385, 8.091, 2.752], [13.862, 12.069, 12.572], [1.794, 13.221, 5.293], [11.864, 10.465, 12.327], [4.782, 0.525, 3.756], [3.123, 2.164, 6.651], [3.781, 10.916, 0.389], [9.247, 6.843, 7.763], [1.623, 14.227, 10.298], [5.382, 6.022, 0.534], [3.267, 5.954, 2.239], [8.773, 6.481, 10.706], [0.555, 1.348, 13.479], [12.547, 13.448, 4.522], [6.096, 7.601, 4.479], [0.03, 8.423, 10.808], [9.104, 4.138, 11.469], [14.039, 7.406, 1.379], [1.197, 10.336, 11.809], [11.376, 5.557, 5.143], [9.31, 2.438, 9.739], [10.258, 0.683, 6.735], [2.43, 4.905, 0.126], [4.65, 11.063, 4.553], [2.885, 5.582, 7.413], [11.451, 2.759, 0.211], [5.192, 12.276, 13.03], [12.195, 2.678, 3.622]], "Se": [[6.328, 10.285, 9.694], [2.203, 3.482, 4.886], [10.568, 10.947, 14.272], [7.035, 3.516, 12.44], [5.809, 9.487, 5.939], [2.031, 8.559, 6.407], [8.762, 13.179, 7.552], [3.564, 3.409, 8.563], [7.502, 2.423, 8.231], [13.501, 9.502, 8.832], [11.37, 2.066, 8.693], [10.76, 7.128, 9.544], [4.196, 5.28, 12.931], [2.55, 14.198, 3.26], [12.188, 13.48, 6.832], [8.556, 9.8, 2.865], [12.437, 8.111, 12.216], [8.19, 0.74, 0.729], [7.193, 6.575, 8.911], [13.699, 0.88, 3.477], [5.023, 0.347, 13.136], [2.518, 11.187, 9.87], [9.545, 4.896, 6.538], [5.321, 2.556, 2.535], [14.165, 9.779, 1.113], [3.597, 12.147, 6.367], [5.204, 1.224, 5.986], [2.956, 9.875, 3.369], [9.048, 8.795, 6.351], [2.776, 9.286, 13.197], [12.952, 3.826, 5.535], [12.785, 3.998, 1.732], [7.558, 11.883, 13.139]], "Te": [[5.734, 8.861, 0.699], [8.256, 8.012, 12.692], [12.54, 0.347, 14.11], [13.445, 13.133, 10.161], [10.324, 13.08, 3.283], [0.909, 6.43, 3.429], [12.728, 7.894, 5.328], [9.6, 2.341, 3.813], [0.037, 5.461, 8.308], [1.964, 13.546, 13.125], [1.078, 0.604, 7.13], [10.238, 11.028, 10.317], [4.808, 14.083, 9.241], [6.228, 12.722, 3.219], [2.116, 2.44, 0.872], [0.312, 6.076, 13.568], [0.484, 2.433, 11.093], [11.377, 7.283, 1.245], [14.338, 11.564, 4.392], [11.492, 4.291, 12.463], [5.628, 5.361, 5.735], [8.879, 0.16, 11.135], [3.647, 7.047, 9.69], [7.997, 5.174, 1.084]]}}, "structure_relaxed_by_dft": {"cubic_cell_side_angstrom": 14.434, "positions_angstrom": {"Ge": [[10.768, 10.587, 3.69], [8.641, 7.818, 4.134], [12.533, 1.178, 11.154], [11.37, 10.128, 6.189], [7.374, 0.075, 8.879], [9.109, 2.871, 1.273], [11.855, 9.867, 1.558], [4.791, 11.912, 10.713], [8.016, 10.347, 11.504], [7.26, 1.175, 12.951], [0.073, 7.968, 7.444], [3.644, 9.396, 8.273], [10.026, 5.874, 3.119], [4.239, 4.25, 3.834], [1.27, 6.181, 10.636], [4.466, 8.13, 2.756], [13.916, 12.058, 12.753], [1.817, 13.332, 5.379], [11.952, 10.463, 12.308], [4.776, 0.534, 3.806], [3.149, 2.181, 6.714], [3.796, 10.989, 0.43], [9.346, 6.9, 7.763], [1.717, 14.259, 10.625], [5.32, 6.023, 0.395], [3.338, 5.965, 2.251], [8.855, 6.547, 10.728], [0.516, 1.373, 13.675], [12.622, 13.572, 4.497], [6.166, 7.661, 4.509], [0.07, 8.436, 10.883], [9.188, 4.194, 11.457], [14.165, 7.433, 1.406], [1.211, 10.385, 11.916], [11.474, 5.718, 5.132], [9.387, 2.423, 9.784], [10.29, 0.742, 6.718], [2.371, 4.889, 0.198], [4.652, 11.139, 4.62], [2.932, 5.627, 7.415], [11.342, 2.841, 0.151], [5.176, 12.391, 13.141], [12.197, 2.734, 3.61]], "Se": [[6.346, 10.347, 9.769], [2.258, 3.43, 4.883], [10.62, 10.95, 14.277], [7.182, 3.533, 12.527], [5.843, 9.561, 5.974], [2.055, 8.73, 6.477], [8.836, 13.281, 7.555], [3.578, 3.479, 8.61], [7.555, 2.388, 8.279], [13.627, 9.563, 8.919], [11.418, 2.004, 8.685], [10.87, 7.129, 9.548], [4.147, 4.918, 13.048], [2.561, 14.208, 3.295], [12.241, 13.651, 6.801], [8.61, 9.847, 2.886], [12.513, 8.082, 12.227], [8.187, 0.768, 0.693], [7.286, 6.707, 8.921], [13.739, 0.959, 3.447], [5.004, 0.42, 13.155], [2.518, 11.286, 9.96], [9.609, 4.98, 6.485], [5.392, 2.52, 2.567], [14.239, 9.814, 1.126], [3.597, 12.216, 6.454], [5.211, 1.205, 6.043], [3.015, 9.906, 3.382], [9.152, 8.866, 6.358], [2.902, 9.366, 13.222], [13.011, 3.923, 5.486], [12.702, 4.057, 1.693], [7.538, 11.896, 13.283]], "Te": [[5.754, 8.922, 0.645], [8.313, 8.028, 12.755], [12.454, 0.442, 14.143], [13.623, 13.195, 10.296], [10.437, 13.113, 3.215], [0.957, 6.387, 3.446], [12.874, 8.003, 5.367], [9.625, 2.26, 3.787], [0.092, 5.508, 8.263], [1.98, 13.672, 13.397], [1.118, 0.622, 7.224], [10.232, 10.997, 10.35], [4.865, 14.182, 9.382], [6.243, 12.831, 3.311], [1.801, 2.547, 1.143], [0.383, 6.202, 13.629], [0.64, 2.448, 11.282], [11.494, 7.264, 1.244], [0.0, 11.693, 4.467], [11.54, 4.426, 12.548], [5.706, 5.376, 5.732], [8.968, 0.143, 11.171], [3.693, 7.058, 9.721], [7.774, 5.248, 1.207]]}}, "run_times": ["melt and quench on a learned NEP in LAMMPS, and an anneal on PET-MAD-S 1.6, 6 runs (100 atoms): 1,170 to 2,576 s each on 4 vCPUs (AMD EPYC).", "r²SCAN+rVV10 relaxation in VASP, 6 runs (100 atoms): 649 to 1,205 s each on 16 vCPUs (AMD EPYC, Intel Xeon).", "r²SCAN response to a field in VASP, 4 runs (100 atoms): 2,446 to 4,501 s each on 16 vCPUs (AMD EPYC).", "r²SCAN+rVV10 force constants in VASP, 4 runs (100 atoms): 623 to 1,078 s each on 16 vCPUs (AMD EPYC, Intel Xeon).", "r²SCAN+rVV10 elastic constants in VASP, 6 runs (100 atoms): 513 to 1,763 s each on 16 vCPUs (AMD EPYC, Intel Xeon).", "HSE06 levels in VASP, 4 runs (100 atoms): 218 to 398 s each on 16 vCPUs (AMD EPYC, Intel Xeon).", "r²SCAN optical spectrum in VASP, 4 runs (100 atoms): 503 to 778 s each on 16 vCPUs (AMD EPYC, Intel Xeon)."]}